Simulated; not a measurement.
{"formula": "YCr4Cm3O12", "space_group": "Pm", "property": "orbital make-up of the electronic states", "method": {"name": "r²SCAN+U (U = 1 eV on Cr), with Löwdin's projections of the states", "program": "our DFT code", "known_error": "In our tests on eleven compounds of Cr to Ni, VASP's U, which acts on other orbitals than our DFT code's, gave the d states 1 to 9 points more of the valence edge, in one made the lowest empty state another band's, and moved the d states' centre up by up to 0.4 eV and the anion's p down by up to 0.6 in the five where those were compared, while another choice of orbitals often changes a share by 10 to 60% of itself."}, "notes": ["Our DFT code projects the states on free atoms' orbitals, made orthogonal by Löwdin's method, and our own script averages over energy, so counts and shares are approximate.", "A shell's centre is the mean energy of the middle 80% of its filled states, over all its element's atoms, and its marks are the means around their 10% and 90% points. Its count includes its share of the bonds, so a formally empty shell has one too.", "What a shell has below the lowest energy that is counted, as in the 2s bands of N, O and F, is left out, so its count can be short.", "Energies are from the valence-band top, and states are counted down to −12 eV. A shell may have gaps between its marks, so its centre is a mean and needn't be a level. Weight in a distant band can pull a mark far out, and the centre too.", "The U lowers the filled states of the shell that it acts on and raises the empty ones, so these figures depend on its size.", "In reality the 5f states of Cm are much changed by spin–orbit coupling and by correlation, which are left out, so their figures are only a rough guide.", "The shares of the highest filled and the lowest empty state are means over any states that are degenerate with them. Those within 0.3 eV can differ, since a flatter band nearby can outweigh that state.", "The rest of the states lies in shells that aren't named, such as most elements' outer s, or in no orbital, as between the atoms. Most metals' empty p shells aren't projected on, so their neighbours' counts and shares take in part of that weight.", "The d shells of Y and Cm are wide enough to take in part of the neighbours' states, so their weight in the filled states can be too high.", "The remaining notes are on the crystal's structure and ground state.", "Nearly all the compounds of Cm from which the hull is built are copies of like elements' compounds, so a missing competing phase is likelier than usual.", "In our tests on oxides, the gap in r²SCAN with a U missed measured ones by 0.5 eV on average, and was about as often too wide as too narrow.", "With spin–orbit coupling a gap in r²SCAN+U is usually too narrow, so it needn't be nearer the real one than the gap without.", "r²SCAN+U can choose the wrong magnetic order, or give one to a crystal that really has none."], "caution": "The crystal's structure or ground state is in some doubt; see the notes after the results.", "values": {"filled_shells": {"Y 4d": {"electrons_per_atom": 1.1, "centre_eV": -3.78, "lower_mark_eV": -5.5, "upper_mark_eV": -1.4}, "Cr 3d": {"electrons_per_atom": 4.1, "centre_eV": -2.4, "lower_mark_eV": -5.1, "upper_mark_eV": -0.3}, "Cm 6d": {"electrons_per_atom": 1.2, "centre_eV": -3.85, "lower_mark_eV": -5.5, "upper_mark_eV": -1.3}, "Cm 5f": {"electrons_per_atom": 7.1, "centre_eV": -1.22, "lower_mark_eV": -2.7, "upper_mark_eV": -0.6}, "O 2p": {"electrons_per_atom": 4.9, "centre_eV": -3.38, "lower_mark_eV": -5.2, "upper_mark_eV": -1.2}}, "shares_within_0.3_eV_of_the_valence_band_top_percent": {"Cr 3d": 44, "O 2p": 37, "Cm 5f": 15, "Cm 6d": 2, "the rest": 2}, "shares_within_0.3_eV_of_the_conduction_band_bottom_percent": {"Cr 3d": 79, "O 2p": 7, "Cm 5f": 3, "Cm 6d": 1, "Y 4d": 1, "the rest": 9}, "shares_of_the_highest_filled_state_percent": {"Cr 3d": 45, "O 2p": 40, "Cm 5f": 11, "Cm 6d": 1, "the rest": 2}, "shares_of_the_lowest_empty_state_percent": {"Cr 3d": 82, "O 2p": 4, "Cm 5f": 3, "Cm 6d": 1, "Y 4d": 1, "the rest": 9}, "other_spins_edge_below_the_valence_band_top_eV": 0.07, "other_spins_edge_above_the_conduction_band_bottom_eV": 0.02, "top_and_bottom_have_opposite_spins": true}, "structure": {"cell": {"a": 5.352, "b": 7.658, "c": 5.541, "beta": 89.94}, "sites": [["Y", "1a", 0.0017, 0, 0.0016], ["Cr", "2c", 0.0176, 0.2482, 0.5625], ["Cr", "2c", 0.5166, 0.2478, 0.0632], ["Cm", "1a", 0.53, 0, 0.5078], ["Cm", "1b", 0.0302, 0.5, 0.1163], ["Cm", "1b", 0.503, 0.5, 0.6188], ["O", "1a", 0.106, 0, 0.5974], ["O", "1a", 0.4139, 0, 0.0865], ["O", "1b", 0.6049, 0.5, 0.0413], ["O", "1b", 0.9283, 0.5, 0.5382], ["O", "2c", 0.2198, 0.2949, 0.8575], ["O", "2c", 0.3159, 0.2954, 0.359], ["O", "2c", 0.7237, 0.2001, 0.7721], ["O", "2c", 0.8187, 0.1968, 0.2636]], "relaxed_in": "r²SCAN+U (U = 1 eV on Cr)", "starting_structure": "a guess, made by putting other elements into another crystal's structure, with its cell estimated from like compounds, by learned potentials and a fit to DFT's volumes"}, "ground_state": {"method": "r²SCAN+U", "program": "our DFT code", "energy_above_hull_meV_per_atom": 2, "magnetic_order": "ferrimagnetic", "kind_of_order_is_decided_in_this_method": false}, "notes_on_the_results": {"notes": ["The remaining notes are on the crystal's structure and ground state.", "The magnetic order is undecided, since the lowest states are too close to rank with confidence.", "The gap depends on the order: in r²SCAN+U and on the same k-points, another state, with opposed spins and no net moment, has a gap that is 0.13 eV narrower."]}, "run_times": {"this_property": ["Our DFT code, r²SCAN+U single point with density of states (20 atoms, 100 k-points, 880-point k-mesh for the density of states, spin-polarised): 7.6 min on 16 vCPUs (Intel Xeon)."]}}